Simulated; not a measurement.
{"material": "amorphous B₆₁H₃₃C₆ at 1.911 g/cm³", "family": "covalent amorphous films", "design": {"base": "B", "second": "H", "second_percent": 33, "third": "C", "third_percent": 6, "fourth": null, "fourth_percent": 0, "packing": 92}, "nominal_atomic_percent": {"B": 61.0, "C": 6.0, "H": 33.0}, "method": "One cell of this glass, which learned potentials quenched from the melt and DFT then relaxed. One cell's values scatter about the glass's. Springs hindered gas molecules from forming while it was hot, and where there is Si they also hinder any O from bonding to C or H. The density is an input. So fast a quench leaves far more dangling bonds than a real film has, and the composition may really crystallise or unmix. VASP then calculated the cells in r²SCAN+rVV10 at one k-point, without spin. A cell counts as relaxed if no force is over 0.15 eV/Å. A learned potential proposes how the ions follow a strain or a field, and directions in which it slides are pinned. That can leave one cell's modulus a fifth too high. The moduli are Voigt's averages, an upper bound. Neighbours are counted within 0.4 Å of the sum of their covalent radii but not across four-membered rings, and their means are over the atoms other than hydrogen. The mean bond length averages each kind of bond's median, and leaves out bonds to hydrogen. The formation energy is from the elements' crystals and molecules, whose runs had their own cutoff and k-meshes, with no correction. The electrons' responses are plain r²SCAN's. The spectrum is of independent electrons on a finer mesh, with the empty bands raised by HSE06's shift. The index is at 633 nm, from ε∞ in a finite field, with that spectrum's dispersion. A defect's absorption can pull a cell's index below √ε∞.", "check_against_measurements": {"summary": "Against measurements on deposited films, at their measured densities, this method's mean error, and its root-mean-square error in a change, were: Young's modulus 15% high and 31% (9 cases, and 4 with no value); index 31% high and 76% (10 cases, and 7 with no value); dielectric constant κ 4% low and 23% (13 cases, and 1 with no value). Over amorphous materials of all sorts, they were 1% high and 2% for 50 bond lengths, and 1% high and 13% for 53 coordination numbers. The index did no better than predicting no change. No formation energy or thermal conductivity was compared.", "properties": {"Young's modulus": {"bar": "missed, with an error in a change of 31%, against a bar of 22% and 143% for predicting no change", "least_change_taken_as_resolved": "37%"}, "dielectric constant κ": {"bar": "missed, with an error in a change of 23%, against a bar of 15% and 40% for predicting no change", "least_change_taken_as_resolved": "27%"}, "mean bond length": {"bar": "missed, with an error in a change of 2.7% among films, against a bar of 2% and 22% for predicting no change", "least_change_taken_as_resolved": "4%"}, "mean coordination number": {"bar": "missed, with an error in a change of 13% (15% among films), against a bar of 10% and 69% for predicting no change", "least_change_taken_as_resolved": "17%"}}, "failed": {"refractive index": "an error in a change of 76%, against a bar of 3.5% and 18% for predicting no change"}}, "caution": "Some of these results are doubtful; see the notes after them.", "atoms_in_the_cell": {"B": 79, "C": 8, "H": 43}, "density_g_per_cm3": 1.911, "youngs_modulus_gpa": 158.43, "mean_coordination": 5.759, "mean_bond_length_angstrom": 1.752, "formation_energy_ev_per_atom": 0.115, "pressure_gpa": 8.167, "bulk_modulus_gpa": 112.307, "shear_modulus_gpa": 62.626, "failures": [], "structure_from_the_learned_potential": {"cubic_cell_side_angstrom": 9.522, "positions_angstrom": {"B": [[8.538, 0.829, 4.151], [1.276, 8.89, 3.7], [3.886, 6.627, 0.189], [4.701, 7.134, 6.163], [2.582, 8.278, 2.825], [0.225, 3.984, 0.297], [9.025, 2.408, 0.126], [2.92, 9.464, 8.204], [0.512, 0.888, 3.234], [0.598, 1.403, 8.763], [3.238, 8.478, 0.042], [5.684, 1.087, 6.482], [6.087, 0.014, 7.752], [3.536, 6.375, 3.386], [4.23, 5.456, 8.27], [2.417, 6.678, 2.164], [7.804, 0.527, 7.238], [6.975, 1.396, 3.783], [3.314, 2.478, 4.092], [4.93, 2.943, 4.565], [2.564, 7.829, 5.86], [1.77, 8.792, 7.011], [2.259, 6.84, 0.47], [4.034, 9.397, 2.718], [5.148, 6.831, 3.022], [4.811, 8.698, 8.709], [2.63, 4.33, 6.073], [9.116, 7.47, 5.437], [6.398, 2.176, 5.302], [7.104, 9.249, 4.242], [5.182, 2.784, 6.314], [3.569, 2.994, 5.702], [6.038, 5.354, 8.488], [7.568, 9.03, 8.609], [4.062, 7.986, 3.805], [1.521, 0.735, 4.609], [4.765, 8.852, 0.989], [1.419, 0.796, 6.219], [4.346, 0.22, 5.555], [1.329, 2.37, 3.642], [4.204, 1.05, 4.014], [7.364, 7.893, 5.151], [2.994, 1.335, 5.319], [8.764, 2.018, 7.846], [2.561, 2.922, 2.682], [5.334, 4.585, 7.152], [3.63, 1.578, 2.309], [9.414, 3.53, 7.01], [1.203, 2.486, 0.438], [8.52, 3.601, 8.532], [6.457, 7.004, 6.211], [5.389, 8.399, 2.533], [1.594, 3.687, 7.371], [6.81, 5.435, 6.892], [1.682, 1.706, 1.888], [0.345, 4.615, 8.24], [4.0, 5.472, 6.555], [5.48, 5.629, 5.76], [8.623, 1.384, 6.036], [2.875, 9.453, 1.475], [8.455, 9.17, 5.539], [6.837, 6.783, 7.941], [5.155, 6.895, 8.54], [0.836, 2.054, 7.138], [1.205, 9.496, 1.956], [2.071, 2.32, 8.44], [5.763, 0.71, 4.795], [3.967, 1.599, 6.758], [5.641, 7.948, 7.386], [1.806, 3.957, 9.095], [6.836, 7.781, 3.302], [0.933, 7.214, 3.092], [4.155, 5.894, 1.875], [0.937, 6.316, 1.53], [2.847, 5.289, 9.262], [5.234, 7.124, 1.31], [6.001, 0.265, 0.011], [2.595, 5.32, 7.424], [0.852, 8.884, 5.485]], "C": [[0.035, 5.055, 1.437], [0.086, 6.512, 4.23], [8.0, 7.527, 8.653], [3.973, 8.243, 5.36], [7.429, 9.472, 0.773], [3.36, 1.441, 8.189], [7.923, 2.232, 4.88], [6.875, 4.163, 2.228]], "H": [[0.089, 4.567, 2.413], [8.315, 2.096, 0.996], [3.188, 5.661, 4.241], [6.235, 4.85, 9.518], [0.475, 9.015, 1.179], [0.195, 5.76, 8.055], [0.694, 3.207, 4.182], [7.659, 7.298, 2.606], [5.281, 3.653, 3.717], [7.463, 0.793, 1.448], [8.346, 3.155, 4.52], [5.579, 3.353, 7.403], [8.547, 5.438, 1.36], [7.732, 4.871, 6.472], [9.094, 3.976, 5.983], [9.258, 6.97, 6.488], [8.911, 7.413, 8.078], [0.181, 7.341, 1.986], [4.498, 2.015, 1.629], [1.083, 7.073, 0.126], [5.943, 3.648, 2.037], [5.821, 1.44, 0.094], [0.992, 8.245, 7.722], [5.603, 5.177, 4.69], [6.688, 1.808, 2.726], [1.935, 4.685, 5.19], [4.103, 1.665, 8.949], [7.022, 4.333, 3.291], [8.777, 5.962, 3.786], [7.69, 3.571, 1.841], [0.684, 5.747, 4.729], [2.643, 3.987, 2.212], [6.31, 6.836, 0.928], [6.848, 5.117, 1.725], [4.307, 4.743, 1.681], [0.686, 0.244, 8.938], [7.543, 8.559, 1.32], [8.412, 0.16, 0.25], [1.959, 6.31, 7.59], [2.167, 6.793, 5.495], [8.206, 7.146, 0.126], [7.427, 3.95, 8.673], [6.221, 6.543, 3.672]]}}, "structure_relaxed_by_dft": {"cubic_cell_side_angstrom": 9.522, "positions_angstrom": {"B": [[8.486, 0.779, 4.147], [1.273, 8.954, 3.828], [4.152, 7.284, 0.24], [4.719, 7.052, 6.126], [2.426, 8.335, 2.817], [0.27, 3.958, 0.397], [9.028, 2.406, 0.238], [2.927, 9.512, 8.205], [0.44, 0.859, 3.316], [0.556, 1.395, 8.838], [3.184, 8.619, 0.108], [5.718, 1.107, 6.497], [6.123, 9.521, 7.737], [3.746, 5.99, 3.268], [4.209, 5.379, 8.137], [2.504, 6.686, 2.324], [7.661, 0.724, 7.247], [6.988, 1.429, 3.776], [3.404, 2.458, 4.062], [5.019, 2.783, 4.529], [2.512, 7.813, 5.806], [1.781, 8.865, 7.089], [2.527, 6.69, 0.559], [3.944, 9.327, 2.761], [5.213, 6.77, 3.023], [4.723, 8.615, 8.683], [2.59, 4.292, 6.043], [9.23, 7.663, 5.374], [6.458, 2.188, 5.375], [7.026, 9.288, 4.241], [5.22, 2.794, 6.33], [3.59, 2.988, 5.662], [5.947, 5.424, 8.488], [7.533, 9.093, 8.723], [3.981, 7.752, 3.782], [1.481, 0.852, 4.674], [4.792, 8.775, 1.022], [1.278, 0.869, 6.255], [4.327, 0.163, 5.517], [1.192, 2.386, 3.53], [4.178, 1.007, 4.001], [7.403, 7.886, 5.107], [3.003, 1.35, 5.351], [8.689, 2.042, 7.981], [2.517, 2.914, 2.735], [5.403, 4.542, 7.137], [3.601, 1.607, 2.359], [9.366, 3.547, 7.138], [1.219, 2.457, 0.493], [8.517, 3.646, 8.683], [6.487, 6.987, 6.167], [5.339, 8.355, 2.646], [1.581, 3.697, 7.426], [6.837, 5.47, 6.931], [1.76, 1.64, 1.864], [0.385, 4.638, 8.343], [4.001, 5.282, 6.455], [5.544, 5.547, 5.733], [8.809, 1.273, 5.902], [2.742, 0.034, 1.542], [8.308, 9.21, 5.528], [6.808, 6.864, 7.946], [5.021, 6.925, 8.329], [0.763, 2.079, 7.247], [1.124, 9.487, 2.027], [2.049, 2.305, 8.462], [5.737, 0.779, 4.783], [3.991, 1.602, 6.774], [5.622, 7.992, 7.264], [1.863, 3.928, 9.167], [6.803, 7.753, 3.386], [1.024, 7.103, 3.023], [3.901, 5.961, 1.509], [1.039, 6.23, 1.541], [3.109, 5.092, 9.453], [5.354, 7.133, 1.369], [5.936, 0.208, 9.52], [2.594, 5.291, 7.398], [1.006, 8.883, 5.59]], "C": [[0.074, 5.022, 1.524], [0.071, 6.605, 4.155], [8.012, 7.619, 8.627], [3.933, 8.157, 5.353], [7.385, 9.479, 0.802], [3.371, 1.481, 8.198], [7.965, 2.222, 4.9], [6.765, 4.249, 2.108]], "H": [[0.097, 4.569, 2.519], [8.367, 2.073, 1.15], [3.539, 5.099, 3.994], [6.15, 4.981, 0.024], [0.34, 9.017, 1.281], [0.226, 5.799, 8.21], [0.439, 3.235, 3.866], [7.658, 7.418, 2.623], [5.421, 3.471, 3.683], [7.308, 0.806, 1.461], [8.393, 3.145, 4.542], [5.669, 3.335, 7.437], [8.602, 5.46, 1.415], [7.831, 4.964, 6.625], [9.021, 3.943, 6.092], [9.383, 7.081, 6.402], [8.836, 7.538, 7.91], [0.324, 7.285, 1.893], [4.528, 1.94, 1.687], [1.309, 6.747, 0.181], [5.724, 3.942, 2.044], [5.743, 1.385, 0.049], [0.996, 8.212, 7.714], [5.723, 5.084, 4.673], [6.692, 1.903, 2.741], [1.837, 4.599, 5.169], [4.088, 1.729, 8.982], [7.121, 4.192, 3.135], [8.736, 6.092, 3.723], [7.369, 3.612, 1.479], [0.633, 5.836, 4.703], [2.554, 3.994, 2.276], [6.41, 6.835, 0.949], [6.848, 5.271, 1.772], [4.018, 4.766, 0.972], [0.659, 0.228, 8.983], [7.566, 8.567, 1.343], [8.366, 0.257, 0.284], [1.986, 6.291, 7.508], [2.121, 6.748, 5.497], [8.361, 7.187, 0.044], [7.48, 4.134, 8.862], [6.307, 6.482, 3.655]]}}, "notes_on_the_results": {"known_limit": "A later test found that the cells of amorphous B₆₁H₃₃C₆ at 1.911 g/cm³ (a packing of 92) have partly unmixed. On average, B is 83% of the atoms in a cell's richer half and 39% in the other, where a random mix would give about 68% and 54%. The means over the cells may therefore depend on their size, and needn't be a uniform film's. "}, "run_times": ["melt and quenches on learned NEPs in LAMMPS, and an anneal on PET-MAD-S 1.6, 6 runs (129 to 132 atoms): 10,218 to 10,458 s each on 4 vCPUs (AMD EPYC).", "r²SCAN+rVV10 relaxation in VASP, 6 runs (129 to 132 atoms): 537 to 999 s each on 16 vCPUs (AMD EPYC, Intel Xeon).", "r²SCAN response to a field in VASP, with no result, 2 runs: 2,227 to 2,982 s each on 16 vCPUs (AMD EPYC).", "r²SCAN+rVV10 elastic constants in VASP, with no result, 2 runs: 441 to 586 s each on 16 vCPUs (AMD EPYC, Intel Xeon).", "HSE06 levels in VASP, 4 runs (129 to 132 atoms): 34 to 126 s each on 16 vCPUs (AMD EPYC, Intel Xeon).", "r²SCAN optical spectrum in VASP, 4 runs (129 to 132 atoms): 146 to 281 s each on 16 vCPUs (AMD EPYC, Intel Xeon).", "r²SCAN+rVV10 elastic constants in VASP, 4 runs (129 to 132 atoms): 1,118 to 3,792 s each on 16 vCPUs (AMD EPYC).", "r²SCAN response to a field in VASP, 2 runs (129 to 132 atoms): 360 to 1,149 s each on 16 vCPUs (AMD EPYC, Intel Xeon).", "r²SCAN+rVV10 force constants in VASP, 2 runs (129 to 132 atoms): 632 to 667 s each on 16 vCPUs (AMD EPYC)."]}